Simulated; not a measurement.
{"formula": "CaC2", "space_group": "C2/m", "property": "spin–orbit splittings at the band edges", "method": {"name": "r²SCAN with spin–orbit coupling", "program": "dft", "known_error": "In our tests on 11 semiconductors with no atom heavier than tellurium, r²SCAN's split-off energies were typically 5% under the measured ones (in Carrier and Wei, arXiv:cond-mat/0403409), while its gaps are usually too narrow, and its spin splittings have had only one test against measurement (Sakano et al., arXiv:1205.3005)."}, "notes": ["The bands, and so the gap, were made self-consistent with spin–orbit coupling, with no atom moved.", "The crystal has an inversion, which with time reversal keeps every level twofold, so no band's spins are split.", "Coordinates of k are in the reciprocal axes of the conventional cell.", "The remaining notes are on the crystal's structure and ground state.", "The gap in r²SCAN is typically 20 to 30% too narrow, by our tests."], "structure": {"cell": {"a": 7.172, "b": 3.824, "c": 7.393, "beta": 107.03}, "sites": [["Ca", "4i", 0.2033, 0, 0.2465], ["C", "4i", 0.0792, 0, 0.5641], ["C", "4i", 0.4516, 0, 0.058]], "relaxed_in": "r²SCAN", "starting_structure": "a calculated one from the Materials Project"}, "values": {"r²SCAN_gap_without_the_coupling_eV": 2.61, "r²SCAN_gap_with_the_coupling_eV": 2.61, "valence_top_at": "near k = (0.76, 0.01, −0.26)", "conduction_bottom_at": "zone-boundary point k = (0.5, 0.5, −0.5)", "valence_spin_splitting_meV": 0, "valence_spin_splitting_coefficient_α_eV_Å": 0, "conduction_spin_splitting_meV": 0, "conduction_spin_splitting_coefficient_α_eV_Å": 0}, "ground_state": {"method": "r²SCAN", "program": "dft", "energy_above_hull_meV_per_atom": 90, "magnetic_order": "none"}, "notes_on_the_results": {"notes": ["Without the coupling, neither edge is a threefold level that lies clear of the other bands, so no split-off energy is given."]}, "run_times": {"this_property": ["r²SCAN+SOC single point with band energies (6 atoms, 100 k-points, with a search for the band edges over many further k-points): 7 s on 16 vCPUs (AMD EPYC)."]}}